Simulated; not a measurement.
{"formula": "Hg3BeS4", "space_group": "I-42m", "property": "large polarons", "method": {"name": "r²SCAN, by Fröhlich's model and Feynman's solution of it, from the band masses, the Born charges and the vibrations at Γ", "program": "dft", "known_error": "In our tests on six simple semiconductors and halides, the electrons' coupling lay within 20% of the value that follows from measurements in five (listed by Devreese, arXiv:cond-mat/0004497) and was half of it in CuCl (whose measured phonon we took from memory), and holes, edges of d or f bands and compounds of Pb, Bi or Po weren't tested."}, "notes": ["Spin–orbit coupling is left out. Where an edge is made of the levels of Hg, other than s levels, it can change that carrier's mass severalfold, and the other values change with the mass.", "Masses are in electron masses, at the polar phonons' energy from each band edge, and α is the Fröhlich coupling. The model leaves out short-range forces, which can trap a carrier whatever its α."], "caution": "Some of these results are doubtful; see the notes after them.", "structure": {"cell": {"a": 5.661, "c": 11.19}, "sites": [["Hg", "2a", 0, 0, 0], ["Hg", "4d", 0, 0.5, 0.25], ["Be", "2b", 0, 0, 0.5], ["S", "8i", 0.2164, 0.2164, 0.39]], "relaxed_in": "r²SCAN", "starting_structure": "a calculated one from the Open Quantum Materials Database"}, "values": {"electron_frohlich_coupling": 0.634, "electron_polaron_binding_meV": 15, "electron_polaron_mass_m_e": 0.12, "hole_frohlich_coupling": 1.38, "hole_polaron_binding_meV": 32, "hole_polaron_mass_m_e": 0.79, "mean_longitudinal_polar_phonon_meV": 23}, "ground_state": {"method": "r²SCAN", "program": "dft", "energy_above_hull_meV_per_atom": 50, "magnetic_order": "none"}, "notes_on_the_results": {"notes": ["ε∞ is 7.93 and ε₀ is 19.4, and 1/ε∞ − 1/ε₀, as a mean over directions, is 0.0745. The longitudinal polar modes that screen most lie between 7 and 62 meV. One mean stands for them only roughly.", "Electrons, at Γ: the conductivity mass is 0.11, and α uses ⟨√m⟩² = 0.11. Summed over the polar modes, α is 0.63, and with a mean phonon of 23 meV the length √(ħ/2mω) is 39.2 Å. The polaron is bound by 14.7 meV, and its mass is 0.12.", "Holes, at Γ: the conductivity mass is 0.59, and α uses ⟨√m⟩² = 0.51, over 2 bands. Summed over the polar modes, α is 1.38, and with a mean phonon of 23 meV the length √(ħ/2mω) is 18.0 Å. The polaron is bound by 32.2 meV, and its mass is 0.79. With the band's anisotropy, the coupling is taken to add to the polaron's mass as α = 1.56 would in a round band. By direction and band, the masses run from about 0.099 to 2.3 or more, so one mass stands for them only roughly.", "With so narrow a calculated gap, ε∞ and a light band's mass can be far off, and the polarons' values with them.", "The remaining notes are on the crystal's structure and ground state.", "Without spin–orbit coupling, a narrow gap in r²SCAN of a compound of Sb, Te, Hg or Tl can be too wide as well as too narrow."]}, "run_times": {"this_property": ["r²SCAN DFPT Γ-point phonons, permittivity and Born charges with their ground state (8 atoms, 200 k-points, 600-point k-mesh for the density and further k-points of its own for the field's response): 89 s on 16 vCPUs (AMD EPYC).", "r²SCAN single point with band energies (8 atoms, 147 k-points, bands at 49 k-points): 17 s on 4 vCPUs (AMD EPYC).", "Together these used 25 vCPU-minutes."]}}